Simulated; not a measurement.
{"formula": "Sr2Pd6As3", "space_group": "P-62m", "property": "plasma frequency and Fermi velocity", "method": {"name": "r²SCAN", "program": "The DFT code and BoltzTraP2 26.3.1", "known_error": "In our tests on 28 metals, its plasma frequencies missed the measured ones by 13% in the median and were mostly too high, most of all in the magnets Fe and FeSn, at 1.7 and 2.6 times the measured."}, "notes": ["BoltzTraP2 interpolated the bands from 96 irreducible k-points. The sums over the Fermi surface are at 300 K, without spin–orbit coupling. The plasma frequency is Drude's, unscreened. All electrons are taken to have one mean free path λ, which isn't calculated. Correlations that make electrons heavier are left out."], "structure": {"cell": {"a": 7.489, "c": 4.403}, "sites": [["Sr", "2c", "1/3", "2/3", 0], ["Pd", "3f", 0.2083, 0, 0], ["Pd", "3g", 0.7064, 0, 0.5], ["As", "3g", 0.3653, 0, 0.5]], "relaxed_in": "r²SCAN", "starting_structure": "a calculated one from the Alexandria database"}, "values": {"plasma_frequency_eV": 2.71, "rms_fermi_velocity_1e5_m_per_s": 4.94, "resistivity_times_mean_free_path_1e-16_ohm_m2": 34.1, "lowest_plasma_frequency_eV": 2.51, "highest_plasma_frequency_eV": 3.06, "resistivity_times_mean_free_path_along_best_axis_1e-16_ohm_m2": 24.1, "resistivity_times_mean_free_path_along_worst_axis_1e-16_ohm_m2": 43.1}, "ground_state": {"method": "r²SCAN", "program": "dft", "energy_above_hull_meV_per_atom": 11, "magnetic_order": "none"}, "notes_on_the_results": {"notes": ["The plasma frequency is 2.51 eV in the ab plane and 3.06 along c, with a root mean square of 2.71. On their own k-mesh, these sums have 0.22 states per eV and atom at the Fermi level.", "The resistivity times λ is 43.1 × 10⁻¹⁶ Ω m² in the ab plane and 24.1 along c, with a harmonic mean of 34.1."]}, "run_times": {"this_property": ["r²SCAN single point with band energies (11 atoms, 243 k-points, bands at 48 k-points): 43 s on 4 vCPUs (AMD EPYC).", "r²SCAN single point with band energies, 2 runs (11 atoms, 243 k-points): 14 s (bands at 96 k-points) and 34 s (bands at 320 k-points) on 16 vCPUs (AMD EPYC).", "BoltzTraP2, band interpolation and Boltzmann transport, 2 runs (11 atoms, 5 bands): 3 s (48 irreducible k-points) and 3 s (96 irreducible k-points) on 4 vCPUs (AMD EPYC).", "Together these used 16 vCPU-minutes."]}}